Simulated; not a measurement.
{"formula": "TiNbSn", "space_group": "Cmcm", "property": "magnetic ground state among collinear orders", "method": {"name": "r²SCAN", "program": "dft", "known_error": "On metals with no moment on V to Ni or in an f shell in our tests, it told rightly whether a magnet has a net moment or is an antiferromagnet in 4 of 7, gave moments to 7 of 18 that have no magnetic order, and made weak magnets' moments several times too large. Its competing phases and elements may have used one too. Put on one zero, their energies agreed within 0.13 meV per atom in nine of ten, but about one magnetic run in fifty ended in another state."}, "notes": ["The moments are spins alone, and a site's is that within a sphere whose radius is about 0.4 of its atom's shortest bond.", "The values with spin–orbit coupling rest on a further run, with no atom moved and the spins started along c. All the others leave it out."], "caution": "Some of these results are doubtful; see the notes after them.", "values": {"magnetic_order": "antiferromagnetic", "kind_of_order_is_decided_in_this_method": true, "net_moment_μB_per_formula_unit": 0.0, "site_moments_μB": {"Ti": [0.47, -0.47]}, "with_spin_orbit": {"sizes_of_spin_moments_μB": {"Ti": 0.48}}, "without_it_on_the_same_k_points": {"sizes_of_spin_moments_μB": {"Ti": 0.48}}, "list_of_orders": [{"order": "spins opposed in none of the Ti–Ti pairs at 3.52 Å, all at 5.72 Å and none at 5.74 Å", "energy_meV_per_magnetic_atom": -5.1}, {"order": "the ground state's order (spins opposed in all of the Ti–Ti pairs at 3.52 Å, half at 5.72 Å and all at 5.74 Å)", "energy_meV_per_magnetic_atom": -4.7}, {"order": "parallel spins", "energy_meV_per_magnetic_atom": 0}, {"order": "no moments", "energy_meV_per_magnetic_atom": 12.0}]}, "structure": {"cell": {"a": 3.519, "b": 14.007, "c": 4.547}, "sites": [["Ti", "4c", 0, 0.0733, 0.25], ["Nb", "4c", 0, 0.7381, 0.25], ["Sn", "4c", 0, 0.4014, 0.25]], "relaxed_in": "r²SCAN", "starting_structure": "a calculated one from the Open Quantum Materials Database"}, "ground_state": {"method": "r²SCAN", "program": "dft", "energy_above_hull_meV_per_atom": 11}, "notes_on_the_results": {"notes": ["By their coarse meshes of k-points, the list's energies can be several meV off.", "Spins are parallel out to 3.06 Å, and opposed in all of the Ti–Ti pairs at 3.52 Å and in none at 4.55 Å. The spins form alternating (110) layers, 3.4 Å apart. DFT often gives a metal weak moments that the real one lacks, so this one's may not be real.", "This is the lowest state found from ten collinear starts. The list's distances and energies, per Ti, are from rougher runs with fewer k-points, on the structure relaxed from parallel spins. With the two compared states relaxed and with the full k-points, this state lies 6.5 meV per Ti below parallel spins. The order that is lowest in the list has no final run to set against this one, so the pattern of the opposed spins is in doubt."]}}